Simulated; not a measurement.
{"formula": "InGa6", "space_group": "P4/nbm", "property": "relaxed structure and formation energy", "method": {"name": "r²SCAN", "program": "dft", "known_error": "On alloys and other crystals with few anions or none in our tests, it missed measured formation enthalpies by 0.05 eV per atom and volumes by 1.5% on average. Its competing phases and elements may have used any of our builds. Put on one zero, their energies agreed within 0.13 meV per atom in nine of ten, but about one magnetic run in fifty ended in another state."}, "notes": ["The hull is built from a list of measured and predicted phases of these elements, in the same method. Most of those were relaxed by a learned potential and then loosely by DFT, which in a few left the potential's cell as it was.", "The states at the Fermi level are averaged over about 0.1 eV.", "A label such as Ga1 counts that element's sites, in the structure's order.", "The formation energy is relative to tetragonal In and α-Ga.", "Our list of phases has no other structure of this formula, so none was compared."], "structure": {"origin_choice": 2, "cell": {"a": 5.921, "c": 7.814}, "sites": [["In", "2c", 0.75, 0.25, 0], ["Ga", "4g", 0.25, 0.25, 0.1624], ["Ga", "8m", 0.0794, 0.9206, 0.3567]], "relaxed_in": "r²SCAN", "before_relaxation": {"source": "a calculated one from the Alexandria database", "space_group": "P4/nbm", "origin_choice": 2, "cell": {"a": 5.829, "c": 8.404}, "sites": [["In", "2c", 0.75, 0.25, 0], ["Ga", "4g", 0.25, 0.25, 0.1559], ["Ga", "8m", 0.0706, 0.9294, 0.3564]]}}, "values": {"formation_energy_eV_per_atom": 0.075, "energy_above_hull_meV_per_atom": 75, "cohesive_energy_eV_per_atom": 2.7, "band_gap_eV": 0.0, "states_at_fermi_level_per_eV_per_atom": 0.43, "unenhanced_sommerfeld_coefficient_mJ_per_K2_per_mol_of_atoms": 1.02, "density_g_per_cm3": 6.46, "volume_Å3_per_atom": 19.57, "magnetic_order": "none", "dimensions_of_bonding": 3, "is_polar": false, "nearest_neighbours_Å": {"Ga–Ga": 2.54, "In–Ga": 3.13}, "neighbours": {"In": "12 Ga (4 at 3.13 and 8 at 3.22 Å)", "Ga1": "5 Ga (1 at 2.54 and 4 at 2.67 Å) and 4 In at 3.22 Å", "Ga2": "10 Ga at 2.60 to 3.11 Å and 1 In at 3.13 Å"}, "lowest_mixture_of_other_formulas": [{"formula": "Ga", "share_of_atoms": 0.857}, {"formula": "In", "share_of_atoms": 0.143}], "energy_above_that_mixture_meV_per_atom": 75}, "notes_on_the_results": {"notes": ["DFT reaches this structure both by itself and after a learned potential has taken the relaxation's first steps. No distortion of lower symmetry was looked for, except any that an order of spins or orbitals brings, so the crystal may be unstable against one.", "The relaxed crystal is itself among the listed phases, one from Alexandria.", "No moments survive from a start with parallel spins."]}, "run_times": {"relaxation_and_ground_state": ["The learned potential PET-MAD, first guess at the structure, which DFT may not use (14 atoms): 18 s on 4 vCPUs (AMD EPYC).", "r²SCAN single point, 4 runs (14 atoms): from 8 s (108 k-points, light settings) to 16 s (108 k-points, spin-polarised, light settings) on 4 vCPUs (AMD EPYC), summing to 49 s.", "r²SCAN relaxation, 4 runs (14 atoms): from 9 s (150 k-points, 5 steps) to 13 s (360 k-points, 5 steps) on 16 vCPUs, summing to 44 s.", "r²SCAN relaxation, 2 runs (14 atoms, 64 k-points): 14 s (4 steps) and 18 s (6 steps) on 4 vCPUs (AMD EPYC).", "r²SCAN single point with band energies (14 atoms, 245 k-points, bands at 90 k-points): 10 s on 16 vCPUs (AMD EPYC).", "Together these used 21 vCPU-minutes."]}}